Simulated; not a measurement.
{"material": "amorphous In₁₉Sb₁₉Ge₁₃Se₄₉", "family": "selector and phase-change alloys", "design": {"base": "Se", "second": "Sb", "second_percent": 19, "third": "In", "third_percent": 19, "fourth": "Ge", "fourth_percent": 13}, "nominal_atomic_percent": {"Ge": 13.0, "In": 19.0, "Sb": 19.0, "Se": 49.0}, "method": "One cell of this glass, which learned potentials quenched from the melt and DFT then relaxed. One cell's values scatter about the glass's. The melts were cooled under a load, which was chosen to bring six trial glasses near their measured densities. So fast a quench leaves more disorder than a real glass has, and the composition may really crystallise or unmix. VASP then calculated the cells in r²SCAN+rVV10 at one k-point, without spin. A cell counts as relaxed if no force is over 0.15 eV/Å. A learned potential proposes how the ions follow a strain or a field, and directions in which it slides are pinned. That can leave one cell's modulus a fifth too high. The moduli are Voigt's averages, an upper bound. Neighbours are counted within 0.4 Å of the sum of their covalent radii but not across four-membered rings, and their means are over the atoms. The mean bond length averages each kind of bond's median. The formation energy is from the elements' crystals and molecules, whose runs had their own cutoff and k-meshes, with no correction. The electrons' responses are plain r²SCAN's. The spectrum is of independent electrons on a finer mesh, with the empty bands raised by HSE06's shift. Tauc's line is fitted where α is 100,000 to 400,000 per cm. The index is at 1550 nm, from that spectrum alone. The index leaves out the defects' absorption, below the Tauc gap or under 0.25 eV in r²SCAN. A nearly gapless cell's index can be a fifth from the others'.", "check_against_measurements": {"summary": "Against measurements on chalcogenide films and glasses, this method's mean error, and its root-mean-square error in a change, were: density 3% low and 4% (32 cases, and 1 with no value); Young's modulus 14% low and 20% (32 cases); index 7% high and 11% (18 cases); dielectric constant κ 4% high and 24% (8 cases, and 2 with no value); Tauc gap 22% low and 29% (27 cases). Over amorphous materials of all sorts, they were 1% high and 2% for 50 bond lengths, and 1% high and 13% for 53 coordination numbers. Between like materials the Tauc gap did no better than predicting no change. There were too few cases to judge dielectric constant κ. No formation energy or thermal conductivity was compared.", "properties": {"density": {"bar": "met", "least_change_taken_as_resolved": "10%"}, "Young's modulus": {"bar": "missed, with an error in a change of 20%, against a bar of 13% and 44% for predicting no change", "least_change_taken_as_resolved": "22%"}, "refractive index": {"bar": "missed, with an error in a change of 11%, against a bar of 3.5% and 22% for predicting no change", "least_change_taken_as_resolved": "13%"}, "mean bond length": {"bar": "missed, with an error in a change of 2.7% among films, against a bar of 2% and 22% for predicting no change", "least_change_taken_as_resolved": "4%"}, "mean coordination number": {"bar": "missed, with an error in a change of 13% (15% among films), against a bar of 10% and 69% for predicting no change", "least_change_taken_as_resolved": "17%"}}, "failed": {"Tauc gap, between like materials": "an error in a change of 29%, against a bar of 9% and 24% for predicting no change"}}, "atoms_in_the_cell": {"Ge": 13, "In": 19, "Sb": 19, "Se": 49}, "density_g_per_cm3": 5.433, "youngs_modulus_gpa": 28.971, "mean_coordination": 3.3, "mean_bond_length_angstrom": 2.684, "formation_energy_ev_per_atom": -0.296, "refractive_index": 4.067, "tauc_gap_ev": 0.623, "bulk_modulus_gpa": 24.775, "shear_modulus_gpa": 11.099, "hse06_gap_between_levels_at_gamma_ev": 0.748, "failures": ["It gave no response to a field. Its ε∞ was very uneven or far too large, as a level in the gap can make it, and is left out."], "structure_from_the_learned_potential": {"cubic_cell_side_angstrom": 14.13, "positions_angstrom": {"Ge": [[8.329, 0.343, 3.175], [5.96, 10.038, 2.459], [7.831, 12.547, 11.818], [6.955, 9.169, 13.187], [0.531, 12.211, 13.607], [6.9, 3.34, 4.442], [12.205, 6.716, 7.055], [13.035, 3.158, 8.667], [9.375, 6.143, 4.746], [0.339, 13.359, 5.51], [5.447, 3.872, 7.768], [9.211, 11.51, 10.055], [11.531, 0.152, 11.812]], "In": [[6.735, 0.656, 7.02], [7.473, 7.786, 9.455], [10.464, 6.868, 12.577], [0.627, 4.576, 0.852], [11.38, 3.277, 1.883], [13.09, 8.075, 10.55], [13.779, 4.289, 4.525], [1.9, 5.104, 7.6], [9.367, 3.877, 7.92], [8.203, 1.989, 0.007], [7.201, 6.169, 1.682], [7.027, 4.358, 10.93], [3.423, 11.643, 4.844], [2.705, 0.837, 8.202], [4.677, 8.192, 6.223], [3.716, 7.842, 11.335], [1.249, 4.647, 11.264], [6.223, 11.083, 7.508], [9.845, 9.701, 2.507]], "Sb": [[11.834, 12.194, 2.91], [5.627, 14.031, 11.24], [8.586, 11.136, 14.015], [3.997, 6.225, 13.738], [11.204, 10.26, 12.932], [13.166, 13.295, 7.892], [13.869, 0.181, 3.081], [12.12, 3.223, 12.267], [4.054, 12.138, 12.733], [8.336, 11.926, 4.005], [2.966, 6.123, 3.345], [10.669, 12.577, 5.607], [13.482, 10.408, 7.618], [3.74, 12.562, 1.914], [12.107, 12.73, 14.069], [2.097, 0.115, 12.842], [13.44, 9.77, 2.98], [2.732, 10.541, 10.724], [10.825, 9.892, 6.6]], "Se": [[2.721, 3.894, 13.248], [7.619, 8.286, 3.135], [12.315, 1.995, 4.151], [8.965, 4.546, 2.848], [12.535, 5.413, 9.152], [4.028, 5.679, 6.158], [11.54, 8.581, 4.431], [4.962, 2.248, 5.914], [11.159, 4.758, 5.901], [2.579, 0.076, 5.665], [0.314, 6.543, 5.899], [1.702, 6.68, 9.733], [0.614, 10.861, 5.289], [10.019, 4.077, 13.782], [10.066, 0.805, 1.601], [9.096, 0.507, 11.962], [0.213, 2.362, 10.506], [0.494, 2.897, 6.896], [6.21, 3.296, 13.075], [2.862, 0.737, 1.118], [5.049, 4.854, 2.415], [7.414, 2.333, 9.073], [6.085, 12.636, 5.327], [6.463, 1.095, 1.982], [7.629, 5.105, 6.262], [8.698, 1.559, 5.263], [1.204, 13.188, 9.37], [6.171, 9.68, 10.959], [13.367, 5.586, 12.743], [11.472, 12.233, 10.408], [4.958, 9.138, 0.346], [11.665, 8.637, 0.868], [1.918, 7.053, 0.938], [11.067, 1.908, 8.53], [5.399, 6.169, 9.858], [1.89, 3.665, 3.166], [13.369, 2.199, 0.198], [1.556, 11.211, 1.428], [7.176, 8.647, 6.932], [9.15, 5.604, 10.001], [3.664, 10.301, 7.377], [9.719, 9.195, 9.889], [3.429, 3.133, 9.21], [0.497, 10.357, 12.052], [4.077, 9.044, 3.775], [8.497, 12.434, 7.969], [5.009, 13.413, 8.771], [7.583, 6.841, 13.276], [12.726, 5.507, 2.394]]}}, "structure_relaxed_by_dft": {"cubic_cell_side_angstrom": 14.17, "positions_angstrom": {"Ge": [[8.317, 0.41, 3.241], [5.862, 9.95, 2.593], [7.958, 12.546, 11.888], [6.952, 9.223, 13.351], [0.551, 12.11, 13.488], [6.918, 3.403, 4.523], [12.25, 6.727, 7.044], [13.075, 3.12, 8.624], [9.445, 6.165, 4.784], [0.405, 13.497, 5.521], [5.484, 4.015, 7.799], [9.305, 11.522, 10.09], [11.62, 0.124, 11.841]], "In": [[6.729, 0.691, 7.101], [7.56, 7.82, 9.557], [10.579, 6.833, 12.729], [0.617, 4.611, 0.773], [11.427, 3.308, 1.831], [13.156, 7.884, 10.631], [13.798, 4.344, 4.469], [1.898, 5.091, 7.596], [9.399, 3.916, 8.031], [8.217, 1.996, 0.056], [7.183, 6.228, 1.784], [7.02, 4.352, 10.994], [3.429, 11.633, 4.754], [2.712, 0.861, 8.235], [4.671, 8.171, 6.257], [3.696, 7.825, 11.401], [1.332, 4.532, 11.185], [6.125, 11.103, 7.626], [9.864, 9.745, 2.536]], "Sb": [[11.807, 12.424, 2.944], [5.751, 14.043, 11.337], [8.419, 11.291, 0.108], [4.036, 6.15, 13.741], [11.028, 10.386, 13.117], [13.222, 13.464, 7.899], [13.931, 0.264, 3.088], [12.113, 3.135, 12.19], [4.111, 12.111, 12.759], [8.307, 12.018, 4.05], [2.912, 6.098, 3.319], [10.67, 12.646, 5.642], [13.524, 10.57, 7.615], [3.812, 12.613, 1.709], [12.215, 12.789, 14.071], [2.074, 0.024, 12.755], [13.427, 9.965, 2.951], [2.877, 10.524, 10.67], [10.86, 9.957, 6.607]], "Se": [[2.729, 3.846, 13.261], [7.586, 8.284, 3.331], [12.308, 2.044, 4.123], [9.005, 4.598, 2.872], [12.582, 5.372, 9.112], [4.052, 5.63, 6.156], [11.646, 8.65, 4.467], [5.001, 2.323, 5.957], [11.215, 4.747, 5.893], [2.68, 0.086, 5.692], [0.34, 6.579, 5.912], [1.718, 6.684, 9.742], [0.606, 10.996, 5.282], [10.039, 4.04, 13.786], [10.057, 0.787, 1.625], [9.179, 0.485, 12.027], [0.14, 2.26, 10.501], [0.486, 2.877, 6.828], [6.204, 3.26, 13.137], [2.807, 0.712, 0.998], [5.014, 4.851, 2.362], [7.464, 2.336, 9.155], [6.114, 12.705, 5.426], [6.451, 1.166, 2.044], [7.68, 5.133, 6.365], [8.69, 1.639, 5.326], [1.238, 13.158, 9.322], [6.286, 9.702, 11.096], [13.457, 5.563, 12.644], [11.543, 12.341, 10.274], [4.938, 9.067, 0.434], [11.828, 8.745, 0.813], [1.96, 7.041, 0.914], [11.061, 1.929, 8.552], [5.466, 6.198, 9.884], [1.808, 3.594, 3.072], [13.38, 2.225, 0.135], [1.606, 11.192, 1.303], [7.153, 8.693, 7.02], [9.2, 5.594, 10.176], [3.587, 10.325, 7.366], [9.825, 9.207, 9.924], [3.377, 3.214, 9.237], [0.523, 10.337, 11.844], [3.941, 8.868, 3.79], [8.398, 12.376, 8.06], [4.998, 13.506, 8.882], [7.68, 6.931, 13.432], [12.756, 5.58, 2.319]]}}, "run_times": ["melt and quench on a learned NEP in LAMMPS, and an anneal on PET-MAD-S 1.6, 6 runs (100 atoms): 884 to 1,449 s each on 4 vCPUs (AMD EPYC, Intel Xeon).", "r²SCAN+rVV10 relaxation in VASP, 6 runs (100 atoms): 611 to 1,559 s each on 16 vCPUs (AMD EPYC, Intel Xeon).", "r²SCAN response to a field in VASP, 3 runs (100 atoms): 3,006 to 5,455 s each on 16 vCPUs (AMD EPYC).", "r²SCAN+rVV10 force constants in VASP, 3 runs (100 atoms): 489 to 929 s each on 16 vCPUs (AMD EPYC, Intel Xeon).", "r²SCAN+rVV10 elastic constants in VASP, 6 runs (100 atoms): 692 to 1,238 s each on 16 vCPUs (AMD EPYC, Intel Xeon).", "HSE06 levels in VASP, 4 runs (100 atoms): 244 to 327 s each on 16 vCPUs (AMD EPYC, Intel Xeon).", "r²SCAN optical spectrum in VASP, 4 runs (100 atoms): 475 to 690 s each on 16 vCPUs (AMD EPYC, Intel Xeon).", "r²SCAN response to a field in VASP, with no result: 7,743 s on 16 vCPUs (AMD EPYC)."]}